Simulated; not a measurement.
{"formula": "Cs2HfSe3", "space_group": "Cmcm", "property": "electric field gradients and quadrupole couplings", "method": {"name": "r²SCAN+rVV10", "program": "dft", "known_error": "In our tests on 74 crystals, 83 quadrupole couplings of various elements lay typically 10% from the measured ones, and within 25% four times in five, though small ones can be far off."}, "notes": ["The gradients are for atoms at rest. Vzz is the tensor's principal value of largest size. A coupling is the size of eQVzz/h, for the isotope's tabulated quadrupole moment Q (Stone, IAEA, INDC(NDS)-0833, 2021). A site's number counts its element's sites in the structure's order.", "Spin–orbit coupling is left out, which can move the gradients at and beside Hf. In our tests it moved some heavy elements' by next to nothing, and Bi's in Bi₂Se₃ by over half.", "The remaining notes are on the crystal's structure and ground state.", "The gap in r²SCAN+rVV10 is typically 20 to 30% too narrow, by our tests."], "caution": "Some of these results are doubtful; see the notes after them.", "structure": {"cell": {"a": 12.976, "b": 9.509, "c": 7.082}, "sites": [["Cs", "8g", 0.1535, 0.1633, 0.25], ["Hf", "4c", 0, 0.5805, 0.25], ["Se", "4c", 0, 0.8399, 0.25], ["Se", "8e", 0.3623, 0, 0]], "relaxed_in": "r²SCAN+rVV10", "starting_structure": "a calculated one, made by putting other elements into a structure from the Materials Project or the Crystallography Open Database and relaxing it with the learned potential PET-OMat"}, "values": {"sites": {"Cs": {"Vzz_1e21_V_per_m2": -5.37, "asymmetry": 0.98, "isotope": "133Cs", "quadrupole_coupling_size_MHz": 0.445, "highest_NQR_line_MHz": 0.085}, "Hf": {"Vzz_1e21_V_per_m2": 8.41, "asymmetry": 0.83, "isotope": "177Hf", "quadrupole_coupling_size_MHz": 686, "highest_NQR_line_MHz": 136}, "Se1": {"Vzz_1e21_V_per_m2": -3.22, "asymmetry": 0.2}, "Se2": {"Vzz_1e21_V_per_m2": -1.84, "asymmetry": 0.54}}}, "ground_state": {"method": "r²SCAN+rVV10", "program": "dft", "energy_above_hull_meV_per_atom": 0, "magnetic_order": "none"}, "notes_on_the_results": {"notes": ["Where the asymmetry is near 1, Vzz's sign and axis say little."]}, "run_times": {"this_property": ["r²SCAN+rVV10 single point with electric field gradients (12 atoms, 90 k-points): 46 s on 4 vCPUs (Intel Xeon)."]}}